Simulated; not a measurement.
{"formula": "Sr4Pt3Zn", "space_group": "Pmm2", "property": "orbital make-up of the electronic states", "method": {"name": "r²SCAN, with Löwdin's projections of the states", "program": "our DFT code", "known_error": "In our tests on 61 crystals, our DFT code and VASP agreed within 0.05 eV on a centre and 1 point on a share nine times in ten, but another choice of orbitals often changes a share by 10 to 60% of itself, and typically moves a centre by 0.1 eV, or by 0.3 for an early metal's d and 0.7 for a metal's p."}, "notes": ["Our DFT code projects the states on free atoms' orbitals, made orthogonal by Löwdin's method, and our own script averages over energy, so counts and shares are approximate.", "A shell's centre is the mean energy of the middle 80% of its filled states, over all its element's atoms, and its marks are the means around their 10% and 90% points. Its count includes its share of the bonds, so a formally empty shell has one too.", "In our tests against measurement (in arXiv:1505.05245 and arXiv:2007.11150), r²SCAN put the d states of Zn and Cd 1.6 to 3.2 eV too high.", "Energies are from the Fermi level, and states are counted down to −12 eV, or −17 for Zn 3d. A shell may have gaps between its marks, so its centre is a mean and needn't be a level. Weight in a distant band can pull a mark far out, and the centre too.", "Densities of states are of both spins, and are converged to about 5%, except beside narrow peaks and in dips. Those at the Fermi level are averaged over about 0.1 eV, so beside a steep edge they take in its tail.", "The empty d shell of Sr is projected on for the shares, and not for the counts.", "The d shell of Sr is wide enough to take in part of the neighbours' states, so its weight at the Fermi level can be too high.", "These states are calculated without spin–orbit coupling, which would split Pt 5d."], "caution": "Some of these results are doubtful; see the notes after them.", "structure": {"cell": {"a": 4.329, "b": 4.477, "c": 11.356}, "sites": [["Sr", "1a", 0, 0, 0], ["Sr", "1b", 0, 0.5, 0.2993], ["Sr", "1c", 0.5, 0, 0.5097], ["Sr", "1d", 0.5, 0.5, 0.7739], ["Pt", "1a", 0, 0, 0.7209], ["Pt", "1b", 0, 0.5, 0.5706], ["Pt", "1c", 0.5, 0, 0.1998], ["Zn", "1d", 0.5, 0.5, 0.0943]], "relaxed_in": "r²SCAN", "starting_structure": "a calculated one from the Alexandria database"}, "values": {"filled_shells": {"Pt 5d": {"electrons_per_atom": 9.5, "centre_eV": -2.66, "lower_mark_eV": -3.5, "upper_mark_eV": -1.4}, "Zn 3d": {"electrons_per_atom": 10.0, "centre_eV": -7.51, "lower_mark_eV": -7.6, "upper_mark_eV": -7.4}}, "states_at_the_fermi_level_per_eV_per_atom": 0.42, "mean_states_per_eV_per_atom_in_ranges_from_the_fermi_level": {"−1.5 to 0 eV": 0.51, "−0.3 to 0 eV": 0.36, "0 to 0.3 eV": 0.41, "0 to 1.5 eV": 0.58}, "shares_at_the_fermi_level_percent": {"Sr 4d": 45, "Pt 5d": 11, "the rest": 44}, "states_at_the_fermi_level_per_eV_per_atom_of_its_element": {"Sr 4d": 0.38, "Pt 5d": 0.13, "Zn 3d": 0.006}}, "ground_state": {"method": "r²SCAN", "program": "our DFT code", "energy_above_hull_meV_per_atom": 33, "magnetic_order": "none"}, "notes_on_the_results": {"notes": ["Within 1.5 eV of the Fermi level the density of states, per eV and atom and averaged over about 0.1 eV, is highest (1.23) at −1.25 eV. It stays above half of that from −1.43 to −0.98 eV. Within 1.5 eV of the Fermi level it is lowest (0.15) at −0.75 eV.", "The rest of the states lies in shells that aren't named, such as most elements' outer s, or in no orbital, as between the atoms. At the Fermi level it is so large that the named shells are a poor description. Most metals' empty p shells aren't projected on, so their neighbours' counts and shares take in part of that weight."]}, "run_times": {"this_property": ["Our DFT code, r²SCAN single point with density of states, 2 runs (8 atoms, 192 k-points, 1,350-point k-mesh for the density of states): 35 to 44 s each on 16 vCPUs (AMD EPYC).", "Of these, the runs added for the analysis of the shells (methods run: r²SCAN) used 9.3 vCPU-minutes.", "Of these, the runs added for the analysis of the Fermi level (methods run: r²SCAN) used 12 vCPU-minutes.", "A calculation may also rest on runs that weren't added for it."]}}